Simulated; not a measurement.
{"formula": "Cr3Co", "space_group": "Pm-3n", "property": "magnetic moments under pressure", "method": {"name": "r²SCAN, from cells of slightly less and more volume with the shape and atoms relaxed, at 0 K", "program": "dft", "known_error": "In our tests of r²SCAN on three strongly magnetic metals, the net moment's fall with pressure was within 12% of the measured one in two of them, but three times too small in YFe₂, and in 29 crystals whose d ln m/d ln V was 1 or more, another meta-GGA found no magnetic order in half, and typically differed by a factor of two in the rest."}, "notes": ["r²SCAN can give V, Cr or Mn moments that are too large, or that the real metal lacks, and may then make it far too soft. In one test, on ten metals in which a third or more of the atoms were of those elements and had at least 1 μB, three bulk moduli were 24 to 43% below the measured ones, and the rest within 18%.", "The remaining notes are on the crystal's structure and ground state.", "r²SCAN puts the magnetic metals Cr, Fe and Co too low in energy beside many of their compounds, so one that has been made can seem unstable, most of all where that element is among its competing phases.", "r²SCAN can give a metal moments that are too large, or that the real one lacks, and can choose the wrong order."], "caution": "The crystal's structure or ground state is in some doubt; see the notes after the results.", "values": {"log_moment_slope_with_log_volume": 3.64, "hydrostatic_bulk_modulus_GPa": 133}, "structure": {"cell": {"a": 4.543}, "sites": [["Cr", "6c", 0.25, 0, 0.5], ["Co", "2a", 0, 0, 0]], "relaxed_in": "r²SCAN", "starting_structure": "a calculated one from the Alexandria database"}, "ground_state": {"method": "r²SCAN", "program": "dft", "energy_above_hull_meV_per_atom": 255, "magnetic_order": "ferrimagnetic"}, "notes_on_the_results": {"notes": ["With 2% less and more volume (steps of 0.02 in ln V), and the shape and atoms relaxed, in the same magnetic order, the pressure changes by +2.95 and −2.36 GPa, which is a bulk modulus of 133 GPa.", "The integral of the spin density's size, which is 1.72 μB per atom, changes by −7.04% when squeezed and by +7.53% when stretched, so d ln m/d ln V is 3.64. The net moment changes by −0.086 and +0.120 μB per formula unit.", "The remaining notes are on the crystal's structure and ground state.", "In its magnetic order, a distortion strains the crystal by up to 0.9% and shifts atoms by up to 0.03 Å, which is averaged out in the structure that is given."]}, "run_times": {"this_property": ["r²SCAN relaxation in a fixed cell, 5 runs (8 atoms, 1,024 k-points, spin-polarised): from 13 s (1 step) to 40 s (4 steps) on 16 vCPUs (AMD EPYC), summing to 2.2 min."]}}